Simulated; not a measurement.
{"material": "amorphous Hf₅₃Lu₄₇ oxide", "family": "amorphous high-κ oxides", "design": {"base": "Hf", "second": "Lu", "second_percent": 47, "third": null, "third_percent": 0, "fourth": null, "fourth_percent": 0, "nitrogen": 0}, "nominal_atomic_percent": {"Hf": 19.17, "Lu": 17.0, "O": 63.83}, "method": "One cell of this glass, which learned potentials quenched from the melt and DFT then relaxed. One cell's values scatter about the glass's. Springs kept the hot anions from pairing. So fast a quench leaves more disorder than a real glass has, and the composition may really crystallise or unmix. VASP then calculated the cells in r²SCAN+rVV10 at one k-point, without spin. A cell counts as relaxed if no force is over 0.15 eV/Å. A learned potential proposes how the ions follow a strain or a field, and directions in which it slides are pinned. That can leave one cell's modulus a fifth too high. The moduli are Voigt's averages, an upper bound. Neighbours are counted within 1.32 times the cation's usual distance to its three nearest anions, and their means are over the cations. The mean bond length averages each kind of bond's median. The formation energy is from the elements' crystals and molecules, whose runs had their own cutoff and k-meshes, with no correction. The electrons' responses are plain r²SCAN's. The spectrum is of independent electrons on a finer mesh, with the empty bands raised by HSE06's shift. Tauc's line is fitted where α is 30,000 to 200,000 per cm, and no gap is given where it ends well below the cells' lowest transitions. The index is at 633 nm, from ε∞ in a finite field, with that spectrum's dispersion.", "check_against_measurements": {"summary": "Against measurements on dense films and bulk glasses of oxides and oxynitrides, this method's mean error, and its root-mean-square error in a change, were: density 1% low and 5% (45 cases); Young's modulus 18% low and 21% (29 cases); index 1% high and 3% (34 cases); dielectric constant κ 3% low and 37% (76 cases); Tauc gap 13% low and 23% (31 cases, and 1 with no value). Over amorphous materials of all sorts, they were 1% high and 2% for 50 bond lengths, and 1% high and 13% for 53 coordination numbers. No formation energy or thermal conductivity was compared.", "properties": {"density": {"bar": "met", "least_change_taken_as_resolved": "12%"}, "Young's modulus": {"bar": "missed, with an error in a change of 21% (23% among films), against a bar of 11% and 64% for predicting no change", "least_change_taken_as_resolved": "26%"}, "refractive index": {"bar": "missed, with an error in a change of 4.1% among films, against a bar of 3.5% and 19% for predicting no change", "least_change_taken_as_resolved": "7%"}, "dielectric constant κ": {"bar": "missed, with an error in a change of 37% (45% among films), against a bar of 15% and 90% for predicting no change", "least_change_taken_as_resolved": "57%"}, "Tauc gap": {"bar": "missed, with an error in a change of 23%, against a bar of 9% and 39% for predicting no change", "least_change_taken_as_resolved": "26%"}, "mean bond length": {"bar": "missed, with an error in a change of 2.7% among films, against a bar of 2% and 22% for predicting no change", "least_change_taken_as_resolved": "4%"}, "mean coordination number": {"bar": "missed, with an error in a change of 13% (15% among films), against a bar of 10% and 69% for predicting no change", "least_change_taken_as_resolved": "17%"}}}, "atoms_in_the_cell": {"Hf": 19, "Lu": 18, "O": 65}, "density_g_per_cm3": 9.475, "youngs_modulus_gpa": 144.878, "mean_coordination": 6.486, "mean_bond_length_angstrom": 2.183, "formation_energy_ev_per_atom": -3.747, "static_dielectric_constant": 16.849, "refractive_index": 2.045, "tauc_gap_ev": 5.434, "bulk_modulus_gpa": 117.244, "shear_modulus_gpa": 55.978, "electronic_dielectric_constant": 4.066, "hse06_gap_between_levels_at_gamma_ev": 5.485, "failures": [], "structure_from_the_learned_potential": {"cubic_cell_side_angstrom": 11.093, "positions_angstrom": {"Hf": [[9.102, 9.372, 2.837], [2.874, 0.097, 3.587], [6.33, 7.064, 3.096], [0.637, 6.126, 6.593], [3.56, 4.802, 6.923], [5.978, 4.269, 9.099], [6.417, 7.917, 10.982], [0.417, 7.36, 3.437], [8.457, 6.414, 5.424], [1.562, 4.8, 1.3], [6.521, 10.911, 5.497], [3.057, 6.544, 9.874], [8.38, 10.879, 0.092], [0.673, 9.429, 5.981], [0.372, 8.225, 10.83], [10.901, 0.437, 8.957], [5.537, 1.375, 10.556], [7.975, 1.496, 3.069], [2.803, 9.764, 9.077]], "Lu": [[9.207, 6.407, 0.871], [8.893, 5.743, 8.863], [6.324, 10.407, 8.506], [1.792, 2.962, 4.495], [5.572, 10.703, 2.048], [8.721, 2.785, 10.124], [11.057, 1.874, 1.607], [5.802, 7.223, 7.55], [2.416, 2.971, 9.728], [3.499, 1.285, 7.269], [3.755, 8.661, 5.486], [3.564, 5.67, 4.01], [5.082, 3.593, 1.761], [9.111, 8.97, 7.92], [10.029, 4.282, 3.678], [9.32, 3.038, 6.651], [3.55, 8.191, 1.656], [6.127, 3.198, 5.309]], "O": [[2.026, 9.659, 4.346], [4.046, 3.777, 5.149], [8.154, 4.466, 5.117], [5.551, 1.267, 6.5], [4.39, 5.528, 8.722], [10.735, 5.838, 2.214], [10.811, 3.006, 5.18], [10.086, 2.18, 8.428], [2.117, 6.704, 2.53], [9.783, 7.416, 10.04], [7.376, 1.0, 9.64], [8.438, 7.429, 3.406], [1.529, 7.534, 5.265], [0.739, 9.607, 9.415], [9.266, 4.736, 10.729], [4.366, 7.659, 3.643], [10.008, 1.147, 10.869], [4.502, 1.552, 1.11], [1.828, 0.883, 9.057], [8.313, 9.012, 0.937], [0.964, 3.173, 0.194], [10.849, 8.457, 1.684], [9.332, 10.226, 9.549], [6.404, 3.29, 10.918], [5.458, 9.377, 6.624], [4.35, 0.018, 9.079], [1.464, 1.232, 2.908], [0.666, 3.638, 2.749], [2.726, 1.207, 5.311], [10.666, 10.665, 7.12], [5.767, 8.593, 1.815], [7.846, 1.618, 5.144], [7.82, 10.326, 6.902], [1.889, 4.969, 5.464], [4.596, 7.1, 0.08], [4.848, 10.643, 4.205], [6.6, 7.006, 5.136], [8.129, 7.084, 7.254], [10.081, 5.085, 7.173], [2.428, 9.842, 7.055], [3.943, 8.156, 8.696], [6.984, 8.544, 9.068], [7.145, 0.998, 1.234], [10.497, 9.078, 4.292], [6.205, 2.468, 3.225], [7.872, 3.795, 8.409], [1.942, 5.967, 8.105], [6.136, 10.238, 10.897], [4.556, 2.609, 9.26], [5.542, 5.261, 3.094], [9.193, 2.854, 2.344], [1.155, 6.382, 10.916], [6.777, 6.098, 9.52], [10.83, 7.959, 7.033], [5.667, 4.371, 7.061], [4.093, 6.637, 6.146], [2.459, 8.532, 10.796], [9.493, 0.13, 2.111], [10.44, 6.204, 4.761], [3.479, 10.246, 1.88], [3.117, 4.707, 10.929], [7.157, 6.516, 1.184], [2.547, 3.174, 7.607], [7.477, 10.459, 3.604], [3.118, 4.141, 2.509]]}}, "structure_relaxed_by_dft": {"cubic_cell_side_angstrom": 10.993, "positions_angstrom": {"Hf": [[9.14, 9.397, 2.895], [2.757, 10.922, 3.421], [6.338, 6.876, 3.19], [0.626, 6.117, 6.531], [3.382, 4.635, 6.963], [5.917, 4.246, 8.992], [6.3, 7.772, 0.003], [0.565, 7.472, 3.386], [8.591, 6.559, 5.547], [1.504, 4.802, 1.287], [6.445, 10.747, 5.462], [3.002, 6.482, 9.82], [8.166, 10.556, 10.836], [0.59, 9.358, 6.199], [0.363, 8.341, 10.523], [10.767, 0.667, 9.017], [5.512, 1.274, 10.293], [7.932, 1.513, 3.005], [2.796, 9.683, 8.923]], "Lu": [[9.18, 6.562, 0.925], [8.764, 5.737, 8.84], [6.031, 9.93, 8.412], [1.703, 2.835, 4.376], [5.674, 10.56, 2.113], [8.553, 2.858, 10.229], [10.891, 1.897, 1.569], [5.692, 6.881, 7.265], [2.64, 2.68, 9.946], [3.541, 1.284, 6.96], [3.683, 8.54, 5.341], [3.52, 5.492, 4.027], [4.996, 3.531, 1.652], [9.074, 8.945, 8.066], [9.867, 4.369, 3.608], [9.151, 3.067, 6.553], [3.458, 8.242, 1.739], [6.053, 3.331, 5.072]], "O": [[2.118, 9.07, 3.514], [3.856, 3.482, 5.267], [8.145, 4.619, 5.076], [5.522, 1.314, 6.223], [4.304, 5.478, 8.646], [10.709, 5.868, 2.161], [10.661, 3.013, 5.1], [9.991, 2.344, 8.423], [2.159, 6.533, 2.563], [9.739, 7.326, 9.898], [7.322, 0.754, 9.363], [8.433, 7.471, 3.505], [1.564, 7.653, 5.46], [0.995, 8.713, 8.579], [9.157, 4.793, 10.733], [4.399, 7.406, 3.618], [9.728, 1.134, 10.805], [4.079, 1.903, 0.51], [1.725, 0.592, 9.349], [8.184, 8.945, 1.1], [0.926, 3.165, 0.131], [10.739, 8.449, 1.658], [9.982, 9.91, 9.902], [6.391, 3.224, 10.789], [5.437, 9.147, 6.455], [4.3, 0.137, 8.83], [1.497, 1.198, 2.699], [0.594, 3.614, 2.686], [2.403, 0.957, 5.175], [10.485, 10.627, 7.29], [5.733, 8.453, 1.918], [7.83, 1.827, 5.028], [7.679, 10.205, 6.949], [1.814, 4.891, 5.462], [4.43, 7.049, 0.185], [4.696, 10.4, 4.214], [6.626, 6.916, 5.193], [7.911, 7.16, 7.371], [9.871, 5.203, 7.041], [2.539, 9.918, 6.842], [4.271, 8.255, 8.73], [7.468, 8.863, 9.559], [7.161, 0.891, 1.095], [10.58, 9.209, 4.352], [5.942, 2.135, 3.057], [7.781, 3.797, 8.378], [1.9, 5.883, 8.052], [5.824, 10.139, 10.846], [4.742, 2.59, 8.899], [5.597, 4.956, 3.343], [8.959, 2.981, 2.201], [1.196, 6.462, 10.866], [6.636, 6.186, 9.512], [10.296, 7.842, 6.678], [5.647, 4.517, 6.92], [3.942, 6.475, 6.061], [2.383, 8.767, 10.733], [9.538, 0.295, 2.41], [10.503, 6.228, 4.662], [3.639, 10.391, 1.72], [3.123, 4.683, 10.853], [7.079, 6.368, 1.284], [2.47, 2.998, 7.752], [7.423, 10.402, 3.645], [3.064, 4.009, 2.502]]}}, "run_times": ["melt and quench on the learned potential PET-MAD-S 1.6 (with VASP's single points, to correct its pressure), 6 runs (97 to 102 atoms): 7,637 to 9,762 s each on 4 vCPUs (AMD EPYC).", "r²SCAN+rVV10 relaxation in VASP, 6 runs (97 to 102 atoms): 2,198 to 4,480 s each on 16 vCPUs (AMD EPYC).", "r²SCAN response to a field in VASP, 4 runs (97 to 102 atoms): 3,892 to 5,695 s each on 16 vCPUs (AMD EPYC).", "r²SCAN+rVV10 force constants in VASP, 4 runs (97 to 102 atoms): 973 to 1,877 s each on 16 vCPUs (AMD EPYC, Intel Xeon).", "r²SCAN+rVV10 elastic constants in VASP, 6 runs (97 to 102 atoms): 1,584 to 3,346 s each on 16 vCPUs (AMD EPYC, Intel Xeon).", "HSE06 levels in VASP, 4 runs (97 to 102 atoms): 506 to 715 s each on 16 vCPUs (AMD EPYC).", "r²SCAN optical spectrum in VASP, 4 runs (97 to 102 atoms): 865 to 2,036 s each on 16 vCPUs (AMD EPYC, Intel Xeon)."]}